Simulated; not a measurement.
{"formula": "Ac2AlVO6", "space_group": "C2/m", "property": "Bader charges", "method": {"name": "r²SCAN+U (U = 1 eV on V), with Bader's analysis of the density", "program": "our DFT code", "known_error": "In our tests on over 100 crystals, our DFT code's and VASP's mean charges of an element differed by 0.01 e in the median, and by about 0.3 e at most, in perchlorates, where our DFT code's match a calculation with all the electrons."}, "notes": ["A Bader charge is not an oxidation state: in a salt it's usually smaller, and in an alloy it also counts how the atoms share the space.", "Our own script averages the atoms' charges, and gives any maximum of the density on a bond between two like atoms of a non-metal or metalloid to those atoms.", "The values leave out spin–orbit coupling.", "The remaining notes are on the crystal's structure and ground state.", "In our tests on oxides, the gap in r²SCAN with a U missed measured ones by 0.5 eV on average, and was about as often too wide as too narrow.", "r²SCAN+U can choose the wrong magnetic order, or give one to a crystal that really has none."], "structure": {"cell": {"a": 9.674, "b": 5.503, "c": 5.508, "beta": 124.71}, "sites": [["Al", "2a", 0, 0, 0], ["Ac", "4i", 0.25, 0, 0.7501], ["V", "2d", 0, 0.5, 0.5], ["O", "4i", 0.2401, 0, 0.2549], ["O", "8j", 0.0074, 0.2454, 0.762]], "relaxed_in": "r²SCAN+U (U = 1 eV on V)", "starting_structure": "a calculated one from the Alexandria database"}, "values": {"mean_charges_e": {"Al": 2.59, "Ac": 2.27, "V": 1.92, "O": -1.51}, "mean_basin_volumes_Å3": {"Al": 3.1, "Ac": 19.4, "V": 7.5, "O": 11.9}}, "ground_state": {"method": "r²SCAN+U", "program": "our DFT code", "energy_above_hull_meV_per_atom": 2, "magnetic_order": "antiferromagnetic"}, "run_times": {"this_property": ["Our DFT code, r²SCAN+U single point with Bader charges (20 atoms, 150 k-points, spin-polarised): 55 s on 16 vCPUs (Intel Xeon)."]}}